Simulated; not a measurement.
{"formula": "TaMnNi2", "space_group": "P4/mmm", "property": "magnetocrystalline anisotropy and orbital moments", "method": {"name": "r²SCAN with spin–orbit coupling, in the projected form, by second variation, summed by tetrahedra", "program": "dft", "known_error": "On 20 ferromagnetic metals in our tests, given their measured structures and orders, it had the measured easy direction for 16 and the anisotropy constant within a factor of two for 10, but another order can reverse its sign. r²SCAN has no unique form for spins that can tilt. On 60 random magnets with small cells, in the DFT code but with smearing, older PAW data and coarser k-meshes, the spin–orbit part in its multicollinear form, which we trust less, differed from the projected form's by a median of 21%, and had the other sign for 6. In the projected form, second variation came within 10% of self-consistent runs for 56 of the 58 of those that had both."}, "notes": ["With so heavy an element, second variation can be a third off a self-consistent result.", "The anisotropy is for 0 K, and includes the dipolar energy. We haven't tested the orbital moments against measurements.", "The remaining notes are on the crystal's structure and ground state.", "r²SCAN can give a metal moments that are too large, or that the real one lacks, and can choose the wrong order."], "structure": {"cell": {"a": 3.648, "c": 3.755}, "sites": [["Ta", "1a", 0, 0, 0], ["Mn", "1c", 0.5, 0.5, 0], ["Ni", "2e", 0, 0.5, 0.5]], "relaxed_in": "r²SCAN", "starting_structure": "a calculated one from the Alexandria database"}, "values": {"anisotropy_constant_MJ_per_m3": -6.38, "anisotropy_energy_meV_per_magnetic_atom": -2.0, "easy_plane_at_right_angles_to": "c", "direction_is_clear_of_the_k_point_error": true, "field_that_turns_it_out_of_the_plane_T": 36, "spin_magnetisation_T": 0.44, "orbital_moments_μB": {"spins along c": {"Ta": -0.041, "Mn": 0.012, "Ni": 0.014}, "spins along a": {"Ta": -0.034, "Mn": -0.004, "Ni": 0.007}}}, "ground_state": {"method": "r²SCAN", "program": "dft", "energy_above_hull_meV_per_atom": 101, "magnetic_order": "ferromagnetic"}, "notes_on_the_results": {"notes": ["Spin–orbit coupling is added to the collinear state by second variation. In r²SCAN the spin moments within atomic spheres are Ta −0.48, Mn 2.51, Ni 0.10 μB. The magnetic atoms are taken to be those of Mn.", "The spins lie in the plane at right angles to c. Along c they cost 1.99 meV per magnetic atom more, so K = −6.38 MJ/m³, to within about 0.15 from the k-points and how they are summed.", "In meV per magnetic atom, the energy along a less that along c is made of −2.00 from spin–orbit coupling in second variation with smearing, −0.02 from removing the smearing and +0.03 from the dipolar fields between the atoms (without a sample's shape). Half the change in each element's spin–orbit energy is Ta −1.56, Mn −0.21, Ni +0.14. That splits what two elements cause together equally between them, and would add up to the first part if second order were exact.", "Orbital moments are means over a site's atoms, projected on orthogonalised (Löwdin) atomic orbitals, in second variation, and positive where parallel to the atom's spin.", "As a magnet it has no easy axis, and so no magnetic hardness.", "The dipolar part is summed over the spin density of the run without spin–orbit coupling. It leaves out each atom's field on itself, taking an atom to be all the points that lie nearest to it.", "In its projected form, r²SCAN sees the spin density only along the direction that is being tested, so a tilt of the spins away from that direction has no exchange field.", "The finest k-mesh has 5,488 points. The directions' energies are summed on it by tetrahedra, which have no smearing but converge more slowly with the k-mesh. The density, the spin and orbital moments and the elements' shares have a Gaussian smearing of 0.1 eV. The PAW data and the cutoff, of 528 eV, are the defaults of the DFT code."]}, "run_times": {"this_property": ["r²SCAN single point (4 atoms, 686 k-points, spin-polarised): 12 s on 4 vCPUs (Intel Xeon).", "NumPy and SciPy, dipolar sum over the spin density: 2 s on 4 vCPUs (Intel Xeon).", "r²SCAN single point with force-theorem magnetic anisotropy, continued from the converged state (4 atoms, 686 k-points, 5,488-point k-mesh for the non-self-consistent bands, spin-polarised): 83 s on 4 vCPUs (Intel Xeon).", "Together these used 6.5 vCPU-minutes."]}}